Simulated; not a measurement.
{"formula": "Bi2Se2S", "space_group": "Pnma", "property": "point defect", "of": {"defect": "Se on S's site"}, "method": {"name": "r²SCAN+rVV10 supercell at one k-point, searched from several starting structures in PBEsol, corrected for its size, and set against HSE06's band edges", "program": "VASP 6.6.1, with our DFT code for the band edges and the permittivity, and pydefect 0.10.1 for the correction"}, "notes": ["Charges from +2 to −2 were calculated, in a supercell of 60 atoms whose images lie 11.4 Å apart. There, at one mean-value k-point, away from Γ, VASP relaxed 16 defect structures with PBEsol, and then, with r²SCAN+rVV10, the best at each charge that the defect held. A relaxation stops, often at its first step in the second functional, once it is predicted to gain under 4 meV more in the first or 8 meV in the second, and that gain is counted. One that runs out of steps may have up to 50 meV left. The size correction (after Kumagai and Oba) uses a static permittivity of 21 to 110 by axis.", "An electron that might trap itself beside it wasn't sought. Only the nearest neighbours are listed, so longer bonds may be left out.", "The remaining notes are on the crystal's structure and ground state.", "Without spin–orbit coupling, the gap in r²SCAN+rVV10 of a compound of Pb, Bi or Po can be far wider than the real one, as it is in PbTe and Bi₂Te₃.", "With spin–orbit coupling a gap in r²SCAN+rVV10 is usually too narrow, so it needn't be nearer the real one than the gap without."], "caution": "Some of these results are doubtful; see the notes after them.", "structure": {"cell": {"a": 11.651, "b": 4.084, "c": 11.366}, "sites": [["Bi", "4c", 0.0131, 0.25, 0.1656], ["Bi", "4c", 0.3387, 0.25, 0.9627], ["Se", "4c", 0.0526, 0.25, 0.6337], ["Se", "4c", 0.2217, 0.25, 0.2994], ["S", "4c", 0.3815, 0.25, 0.5546]], "relaxed_in": "r²SCAN+rVV10", "starting_structure": "a calculated one from the Materials Project"}, "values": {"host_band_gap_eV": 1.54, "stable_charges": [2, 0], "further_charges_may_be_stable": true, "transition_levels": [{"charges": "+2/0", "above_valence_band_eV": 0.24, "below_conduction_band_eV": 1.29}], "formation_energy_with_fermi_level_at_valence_band_top_eV": {"+2": -0.45, "0": 0.03}, "formation_energy_with_fermi_level_in_mid_gap_eV": 0.03, "growth_for_these_energies": {"favours_the_defect": "most", "chemical_potentials_from_elements_at_0_K_eV": {"Se": 0.0, "S": -0.03}, "in_equilibrium_with": ["the phases into which the crystal would decompose, in its place", "solid Bi₂S₃ from the Materials Project", "solid Bi₂Se₃ from the Materials Project"]}}, "ground_state": {"method": "r²SCAN+rVV10", "program": "our DFT code", "energy_above_hull_meV_per_atom": 9, "magnetic_order": "none"}, "notes_on_the_results": {"notes": ["Aligned by the mean electrostatic potential, HSE06's valence-band top lies 0.21 eV below r²SCAN+rVV10's, and its conduction-band bottom 0.07 eV above r²SCAN+rVV10's, whose gap is 1.26 eV with the supercell's settings. These values leave out spin–orbit coupling, which narrows the ground state's gap by 0.47 eV. Unless it is said below, a deep level stays put while those edges move, so its depth changes by that edge's shift.", "The level (+2/0) is where those two charges cross, but the charge +1 may be stable between them, since its electron might trap itself in so polar a crystal, and no distortion that would trap it was calculated. The charge of 0 may not be stable at all, since the state at a charge of +1 may lie lower.", "At a charge of 0, it has 5 Bi at 2.81 to 3.40 Å and 1 Se at 3.43 Å, where S had 5 Bi at 2.70 to 3.44 Å and 1 Se at 3.45 Å. At a charge of +2, it has 1 S at 2.27 Å and 1 Bi at 2.84 Å, where S had 3 Bi at 2.70 to 2.93 Å (of which 2 Bi are now 3.04 to 3.14 Å away), and lies 0.6 Å off the site, and one S atom has moved 0.8 Å towards the defect's site.", "These energies put the crystal 8 meV per atom above its competing phases of other formulas, which is within the functional's error, so it is taken as level with them, which narrows the chemical potentials' range or fixes them.", "These further numbers aren't settled. With a calculated band mass of 0.57 free-electron masses, a hydrogen-like model would bind the electron at a charge of +1 by under 0.01 eV.", "With the Fermi level less than 0.23 eV above the valence-band top its energy is below zero, so it would form until it had pushed the Fermi level back.", "The remaining notes are on the crystal's structure and ground state.", "The crystal lies 9 meV per atom above another structure of this formula, one built by analogy with a form of Bi₂Te₂S, in space group R-3m.", "The ground state's band edges weren't searched for again with spin–orbit coupling, so its gap with that may be too wide."], "on_the_method": {"known_error": "This sort of defect wasn't checked systematically, but donors' levels deeper than 0.1 eV were 0.4 eV from measured ones on average, and anion vacancies' 0.6 eV; formation energies were 0.5 eV off for Schottky and Frenkel pairs, nearly all in halides, and a like calculation of neutral oxygen vacancies was 0.8 eV off."}}, "run_times": {"this_property": ["Our DFT code, r²SCAN single point, 2 runs (20 atoms): 18 s (20 k-points) and 24 s (84 k-points) on 4 vCPUs.", "Our DFT code, r²SCAN single point with band energies, 3 runs (20 atoms, 20 k-points): from 26 s (bands at 24 k-points) to 33 s (bands at 18 k-points) on 4 vCPUs (Intel Xeon), summing to 91 s.", "Our DFT code, HSE06 single point with band energies (20 atoms, 32 k-points, bands at 4 k-points): 3.4 min on 32 vCPUs (AMD EPYC).", "Our DFT code, r²SCAN single point with band energies (20 atoms, 63 k-points, bands at 4 k-points): 36 s on 4 vCPUs (AMD EPYC).", "Our DFT code, r²SCAN DFPT Γ-point phonons, permittivity and Born charges with their ground state (20 atoms, 40 k-points, further k-points of its own for the field's response): 3.8 min on 16 vCPUs (AMD EPYC).", "pydefect, finite-size charge corrections, 14 runs: 3 to 4 s each on 4 vCPUs, summing to 51 s.", "Its runs, timed or not, include those on the perfect crystal, and any on an element, but not those behind its hull of competing phases."]}}